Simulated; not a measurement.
{"material": "amorphous As₂₇Ge₅Se₆₈", "family": "selector and phase-change alloys", "design": {"base": "Se", "second": "Ge", "second_percent": 5, "third": "As", "third_percent": 27, "fourth": null, "fourth_percent": 0}, "nominal_atomic_percent": {"As": 27.0, "Ge": 5.0, "Se": 68.0}, "method": "One cell of this glass, which learned potentials quenched from the melt and DFT then relaxed. One cell's values scatter about the glass's. The melts were cooled under a load, which was chosen to bring six trial glasses near their measured densities. So fast a quench leaves more disorder than a real glass has, and the composition may really crystallise or unmix. VASP then calculated the cells in r²SCAN+rVV10 at one k-point, without spin. A learned potential proposes how the ions follow a strain or a field, and directions in which it slides are pinned. That can leave one cell's modulus a fifth too high. The moduli are Voigt's averages, an upper bound. Neighbours are counted within 0.4 Å of the sum of their covalent radii but not across four-membered rings, and their means are over the atoms. The mean bond length averages each kind of bond's median. The formation energy is from the elements' crystals and molecules, with no correction. The electrons' responses are plain r²SCAN's. The spectrum is of independent electrons on a finer mesh, with the empty bands raised by HSE06's shift. Tauc's line is fitted where α is 100,000 to 400,000 per cm. The index is at 1550 nm, from that spectrum alone. The index leaves out the defects' absorption, below the Tauc gap or under 0.25 eV in r²SCAN. A nearly gapless cell's index can be a fifth from the others'.", "check_against_measurements": {"summary": "Against measurements on chalcogenide films and glasses, this method's mean error, and its root-mean-square error in a change, were: density 3% low and 4% (32 cases, and 1 with no value); Young's modulus 14% low and 20% (32 cases); index 7% high and 11% (18 cases); dielectric constant κ 4% high and 24% (8 cases, and 2 with no value); Tauc gap 22% low and 29% (27 cases). Over amorphous materials of all sorts, they were 1% high and 2% for 50 bond lengths, and 1% high and 13% for 53 coordination numbers. Between like materials the Tauc gap did no better than predicting no change. There were too few cases to judge dielectric constant κ. No formation energy or thermal conductivity was compared.", "properties": {"density": {"bar": "met", "least_change_taken_as_resolved": "10%"}, "Young's modulus": {"bar": "missed, with an error in a change of 20%, against a bar of 13% and 44% for predicting no change", "least_change_taken_as_resolved": "22%"}, "refractive index": {"bar": "missed, with an error in a change of 11%, against a bar of 3.5% and 22% for predicting no change", "least_change_taken_as_resolved": "13%"}, "mean bond length": {"bar": "missed, with an error in a change of 2.7% among films, against a bar of 2% and 22% for predicting no change", "least_change_taken_as_resolved": "4%"}, "mean coordination number": {"bar": "missed, with an error in a change of 13% (15% among films), against a bar of 10% and 69% for predicting no change", "least_change_taken_as_resolved": "17%"}}, "failed": {"Tauc gap, between like materials": "an error in a change of 29%, against a bar of 9% and 24% for predicting no change"}}, "atoms_in_the_cell": {"As": 26, "Ge": 5, "Se": 66}, "density_g_per_cm3": 4.343, "youngs_modulus_gpa": 14.741, "mean_coordination": 2.371, "mean_bond_length_angstrom": 2.409, "formation_energy_ev_per_atom": -0.051, "bulk_modulus_gpa": 12.098, "shear_modulus_gpa": 5.683, "failures": [], "structure_from_the_learned_potential": {"cubic_cell_side_angstrom": 14.222, "positions_angstrom": {"As": [[5.94, 4.05, 7.0], [2.353, 4.111, 8.698], [11.956, 0.001, 12.704], [7.757, 13.122, 12.934], [0.781, 9.208, 6.464], [2.758, 8.867, 12.896], [0.342, 3.536, 11.316], [13.882, 10.675, 12.284], [13.196, 4.008, 3.25], [11.268, 6.165, 8.602], [0.601, 10.241, 3.454], [8.456, 5.519, 10.75], [6.158, 1.157, 3.122], [2.209, 5.547, 13.756], [13.535, 3.741, 6.885], [13.265, 13.211, 4.793], [5.669, 13.845, 7.396], [2.702, 9.373, 9.386], [3.333, 0.543, 5.237], [2.49, 11.945, 14.153], [6.343, 8.225, 4.22], [7.207, 6.143, 13.934], [11.371, 10.573, 0.882], [10.888, 7.082, 14.043], [14.099, 0.214, 1.572], [8.565, 9.607, 6.472]], "Ge": [[4.238, 7.205, 1.736], [3.089, 0.548, 1.278], [8.331, 10.62, 2.989], [5.428, 11.319, 10.735], [12.728, 0.609, 7.794]], "Se": [[0.442, 8.008, 4.4], [7.484, 2.466, 12.866], [3.802, 4.934, 1.238], [0.178, 1.546, 6.349], [0.444, 8.366, 12.412], [9.434, 8.966, 4.326], [0.801, 5.472, 9.943], [4.522, 2.444, 4.283], [8.925, 10.498, 0.702], [13.073, 1.611, 14.124], [8.958, 11.856, 11.251], [7.341, 12.2, 9.558], [3.043, 12.56, 2.213], [7.914, 7.493, 12.072], [0.549, 4.694, 4.918], [5.031, 13.019, 5.244], [13.327, 9.232, 9.588], [2.366, 14.216, 13.314], [7.905, 2.841, 2.873], [8.249, 12.026, 6.15], [3.408, 12.538, 10.417], [11.977, 7.288, 10.609], [6.236, 8.901, 6.51], [6.846, 4.805, 3.557], [7.62, 5.261, 5.726], [1.961, 10.999, 5.315], [9.048, 12.635, 4.018], [11.78, 7.796, 6.838], [5.248, 1.372, 0.882], [13.909, 14.089, 11.27], [12.256, 0.387, 3.084], [2.336, 3.402, 12.739], [13.183, 13.03, 9.315], [11.885, 8.362, 1.657], [4.084, 7.437, 4.106], [13.967, 5.685, 1.702], [0.137, 11.473, 0.311], [11.445, 13.451, 6.326], [5.989, 10.411, 3.169], [7.418, 2.685, 8.323], [7.455, 1.088, 6.623], [10.84, 1.882, 11.668], [2.446, 8.618, 1.082], [2.663, 7.977, 7.433], [5.512, 5.711, 8.707], [1.456, 2.118, 9.714], [6.255, 8.075, 0.807], [3.674, 6.766, 12.244], [12.534, 5.245, 14.126], [11.522, 10.307, 12.687], [10.707, 5.108, 11.419], [12.613, 10.961, 4.153], [4.358, 4.162, 10.063], [11.692, 9.81, 8.038], [11.239, 3.703, 6.044], [9.208, 5.931, 1.077], [5.86, 11.627, 13.046], [11.717, 2.421, 8.775], [9.623, 2.107, 13.726], [5.059, 9.097, 9.996], [1.475, 1.878, 2.405], [7.088, 0.644, 11.411], [11.294, 5.156, 4.158], [3.716, 1.038, 7.572], [8.91, 6.686, 8.672], [2.874, 11.566, 8.347]]}}, "structure_relaxed_by_dft": {"cubic_cell_side_angstrom": 14.222, "positions_angstrom": {"As": [[6.067, 3.998, 7.054], [2.654, 4.258, 8.685], [11.746, 0.393, 12.447], [7.377, 13.395, 13.127], [0.922, 9.173, 6.559], [2.877, 8.921, 12.943], [0.402, 3.782, 11.107], [13.996, 10.712, 12.457], [13.169, 4.244, 3.316], [11.484, 6.072, 8.508], [0.694, 10.18, 3.521], [8.539, 5.203, 10.633], [5.833, 0.989, 3.0], [2.302, 5.572, 13.661], [13.558, 3.737, 6.893], [13.161, 13.217, 4.582], [5.817, 13.728, 7.421], [2.858, 9.33, 9.418], [3.24, 0.361, 5.468], [2.467, 11.909, 0.065], [6.421, 8.13, 4.207], [7.43, 5.884, 14.087], [11.344, 10.655, 0.881], [11.024, 7.117, 14.171], [13.757, 0.31, 1.289], [8.637, 9.579, 6.39]], "Ge": [[4.354, 7.116, 1.732], [2.829, 0.622, 1.263], [8.292, 10.593, 2.892], [5.433, 11.359, 10.804], [12.608, 0.527, 7.696]], "Se": [[0.491, 7.967, 4.506], [7.02, 2.682, 12.806], [3.848, 4.883, 1.161], [0.032, 1.495, 6.251], [0.547, 8.396, 12.489], [9.456, 8.959, 4.24], [1.046, 5.694, 9.764], [4.19, 2.229, 4.197], [8.921, 10.488, 0.6], [12.686, 1.929, 14.024], [8.84, 12.202, 11.609], [7.387, 12.353, 9.744], [2.978, 12.679, 2.304], [8.106, 7.075, 12.083], [0.627, 4.65, 5.023], [5.07, 12.975, 5.282], [13.288, 9.174, 9.694], [2.143, 14.113, 13.336], [7.731, 2.566, 2.9], [8.197, 11.989, 6.044], [3.353, 12.471, 10.46], [12.321, 7.15, 10.537], [6.338, 8.804, 6.506], [6.781, 4.597, 3.542], [7.717, 5.094, 5.64], [2.098, 10.926, 5.342], [8.969, 12.628, 3.912], [11.867, 7.812, 6.859], [4.936, 1.524, 0.802], [13.708, 0.279, 11.16], [11.965, 0.283, 2.893], [2.367, 3.458, 12.548], [13.191, 13.094, 9.339], [11.965, 8.469, 1.708], [4.202, 7.221, 4.113], [14.162, 5.864, 1.817], [0.158, 11.274, 0.536], [11.4, 13.338, 6.206], [5.97, 10.302, 3.108], [7.525, 2.592, 8.366], [7.59, 1.028, 6.651], [10.227, 2.244, 11.407], [2.646, 8.655, 1.148], [2.83, 7.925, 7.448], [5.769, 5.705, 8.761], [1.465, 2.317, 9.525], [6.456, 7.872, 0.864], [3.804, 6.858, 12.219], [12.823, 5.434, 14.172], [11.624, 10.376, 12.694], [10.856, 4.572, 11.427], [12.648, 10.885, 4.149], [4.545, 4.258, 10.21], [11.588, 9.737, 8.22], [11.261, 3.826, 5.978], [9.431, 5.859, 1.238], [5.688, 11.668, 13.147], [11.504, 2.292, 8.678], [9.159, 2.242, 13.619], [5.243, 9.14, 9.978], [1.104, 1.875, 2.311], [6.652, 0.763, 11.437], [11.433, 5.542, 4.336], [3.892, 0.938, 7.718], [9.125, 6.568, 8.731], [2.899, 11.52, 8.359]]}}, "run_times": ["melt and quench on a learned NEP in LAMMPS, and an anneal on PET-MAD-S 1.6, 6 runs (97 to 103 atoms): 691 to 1,163 s each on 4 vCPUs (AMD EPYC, Intel Xeon).", "r²SCAN+rVV10 relaxation in VASP, 6 runs (97 to 103 atoms): 729 to 2,267 s each on 16 vCPUs (AMD EPYC, Intel Xeon).", "r²SCAN response to a field in VASP, 2 runs (97 atoms): 2,152 to 2,658 s each on 16 vCPUs (AMD EPYC).", "r²SCAN+rVV10 force constants in VASP, 2 runs (97 atoms): 499 to 750 s each on 16 vCPUs (AMD EPYC, Intel Xeon).", "r²SCAN+rVV10 elastic constants in VASP, 6 runs (97 to 103 atoms): 673 to 1,186 s each on 16 vCPUs (AMD EPYC, Intel Xeon).", "HSE06 levels in VASP, 4 runs (97 to 103 atoms): 145 to 1,583 s each on 16 vCPUs (AMD EPYC, Intel Xeon).", "r²SCAN optical spectrum in VASP, 4 runs (97 to 103 atoms): 398 to 775 s each on 16 vCPUs (AMD EPYC, Intel Xeon).", "r²SCAN response to a field in VASP, with no result, 2 runs: 87 to 113 s each on 16 vCPUs (AMD EPYC, Intel Xeon)."]}